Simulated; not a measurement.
{"formula": "BaFe2AsN2", "space_group": "P2_1/m", "property": "magnetic moments under pressure", "method": {"name": "r²SCAN, from cells of slightly less and more volume with the shape and atoms relaxed, at 0 K", "program": "dft", "known_error": "In our tests of r²SCAN on three strongly magnetic metals, the net moment's fall with pressure was within 12% of the measured one in two of them, but three times too small in YFe₂, and in 29 crystals whose d ln m/d ln V was 1 or more, another meta-GGA found no magnetic order in half, and typically differed by a factor of two in the rest."}, "notes": ["The remaining notes are on the crystal's structure and ground state.", "r²SCAN can give a metal moments that are too large, or that the real one lacks, and can choose the wrong order."], "caution": "Some of these results are doubtful; see the notes after them.", "structure": {"cell": {"a": 6.422, "b": 4.931, "c": 7.344, "beta": 110.5}, "sites": [["Ba", "2e", 0.1797, 0.25, 0.3493], ["Fe", "4f", 0.3608, 0.5001, 0.8096], ["As", "2e", 0.7016, 0.25, 0.9332], ["N", "2e", 0.1565, 0.25, 0.722], ["N", "2e", 0.6182, 0.25, 0.3533]], "relaxed_in": "r²SCAN", "starting_structure": "a calculated one from the Alexandria database"}, "values": {"log_moment_slope_with_log_volume": 1.31, "hydrostatic_bulk_modulus_GPa": 45.3}, "ground_state": {"method": "r²SCAN", "program": "dft", "energy_above_hull_meV_per_atom": 72, "magnetic_order": "antiferromagnetic"}, "notes_on_the_results": {"notes": ["With 2% less and more volume (steps of 0.02 in ln V), and the shape and atoms relaxed, in the same magnetic order, the pressure changes by +0.95 and −0.86 GPa, which is a bulk modulus of 45.3 GPa. Each 1% of volume changes a by 0.44%, b by 0.22% and c by 0.38%, and the angles too.", "The integral of the spin density's size, which is 0.78 μB per atom, changes by −2.75% when squeezed and by +2.47% when stretched, so d ln m/d ln V is 1.31.", "In this method a strain lowers the structure's energy, so it is mechanically unstable, and these results are for it with its symmetry kept.", "The remaining notes are on the crystal's structure and ground state.", "Without a U, r²SCAN may turn an insulating nitride with moments into a metal: in our tests HSE06 opened a gap of over 0.3 eV in 12 of 40 such metals."]}, "run_times": {"this_property": ["r²SCAN relaxation in a fixed cell, 7 runs (24 atoms, 210 k-points, spin-polarised): from 44 s (1 step) to 2.8 min (4 steps) on 16 vCPUs, summing to 12 min."]}}